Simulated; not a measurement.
{"formula": "CaCr2HfO6", "space_group": "R3", "property": "altermagnetism and spin splitting", "method": {"name": "r²SCAN+U (U = 1 eV on Cr)", "program": "dft", "known_error": "Its classing of a given order agreed with a second analysis for all 137 antiferromagnets in our tests, so it is as sure as the calculated order and structure."}, "notes": ["In the calculated order, spins are parallel out to 3.80 Å, and opposed in all of the Cr1–Cr2 pairs at 3.83 Å and in none of the Cr1–Cr1 pairs at 5.29 Å. An element's sites are numbered as they come in the structure. The real crystal's pattern can be another.", "The values leave out spin–orbit coupling.", "The remaining notes are on the crystal's structure and ground state.", "In our tests on oxides, the gap in r²SCAN with a U missed measured ones by 0.5 eV on average, and was about as often too wide as too narrow.", "r²SCAN+U can choose the wrong magnetic order, or give one to a crystal that really has none."], "values": {"is_altermagnet": false, "largest_spin_moment_within_a_sphere_μB": 2.43}, "structure": {"cell": {"a": 5.291, "c": 13.713}, "sites": [["Ca", "3a", 0, 0, 0], ["Cr", "3a", 0, 0, 0.2236], ["Cr", "3a", 0, 0, 0.7259], ["Hf", "3a", 0, 0, 0.5165], ["O", "9b", 0.0395, 0.3412, 0.8017], ["O", "9b", 0.0905, 0.7349, 0.2955]], "relaxed_in": "r²SCAN+U (U = 1 eV on Cr)", "starting_structure": "a calculated one from the Alexandria database"}, "ground_state": {"method": "r²SCAN+U", "program": "dft", "energy_above_hull_meV_per_atom": 69, "magnetic_order": "antiferromagnetic"}, "notes_on_the_results": {"notes": ["It isn't an altermagnet, since a translation takes one spin's atoms to the other's, which makes the two spins' bands the same at every k-point. None of the orders that were searched is one."]}}